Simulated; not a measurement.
{"formula": "Ba3MgTa2O9", "space_group": "P-3m1", "property": "the band gap in LAK, TASK, mTASK or HLE17, semilocal stand-ins for a hybrid", "method": {"name": "a meta-GGA made for gaps, starting from the crystal as relaxed in r²SCAN", "program": "VASP 6.6.1", "settings": {"functional": "mTASK"}, "run_in": "mTASK", "in_general": "Each meta-GGA is self-consistent on the ground state's structure and magnetic order, without spin–orbit coupling. In our tests against measured gaps, mean errors for s–p semiconductors and wide-gap insulators were: TASK +0.1 and −0.5 eV, mTASK +0.4 and +0.5, LAK −0.2 and −2.4, HLE17 −0.3 and −1.7, and r²SCAN −0.6 and −2.5. All were low for oxides with empty d shells, and TASK averaged −0.7 in oxides and fluorides. VASP gives the levels, and our own scripts find the band edges. Any check in GPAW calls Libxc through a wrapper of our own for LAK and HLE17, and makes some of its PAW files afresh."}, "structure": {"cell": {"a": 5.781, "c": 7.102}, "sites": [["Ba", "1a", 0, 0, 0], ["Ba", "2d", "1/3", "2/3", 0.3363], ["Mg", "1b", 0, 0, 0.5], ["Ta", "2d", "1/3", "2/3", 0.823], ["O", "3e", 0.5, 0, 0], ["O", "6i", 0.1719, 0.8281, 0.6752]], "relaxed_in": "r²SCAN", "starting_structure": "a measured one from the Crystallography Open Database"}, "values": {"band_gap_in_mTASK_in_eV": 4.69, "excess_of_the_least_direct_gap_over_the_band_gap_in_mTASK_in_eV": 0.16}, "notes_on_the_results": {"notes": ["Band gap in mTASK, by VASP, on the structure that r²SCAN gave: 4.69 eV, indirect, from A to Γ. The least direct gap is 4.86 eV, at Γ.", "Band gap in r²SCAN itself, by our DFT code in the ground state: 3.89 eV, indirect, from A to Γ."]}, "run_times": {"this_calculation": ["VASP, mTASK ground state and band-edge search (15 atoms, 4×4×4 k-mesh): 5.4 min on 16 vCPUs (Intel Xeon)."]}}